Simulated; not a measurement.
{"formula": "ZrFe4P12", "space_group": "Im-3", "property": "optical response and colour of a metal", "method": {"name": "r²SCAN", "program": "dft", "known_error": "In our tests on 21 metals, its reflectance near 633 nm missed the measured one by 4 percentage points in the median, but by 19 to 28 in copper, TiN and AuAl₂, and in an earlier test by 38 in VN."}, "notes": ["The spectrum is that of independent particles, without local fields or spin–orbit coupling. The free electrons' damping isn't calculated, but taken as 0.1 eV. The transitions between bands are smeared by 0.1 eV, and their lifetimes, which would smooth peaks and dips, are left out.", "A reflectance is a flat surface's at normal incidence, and the colour is that of its mirror reflection in daylight. They and ε are means over polarisations. The film is free-standing and has that mean ε, and the sunlight is AM1.5G. The sphere is far smaller than the wavelength, and a value for a range is a mean over photon energy.", "The remaining notes are on the crystal's structure and ground state.", "r²SCAN puts the magnetic metals Cr, Fe and Co too low in energy beside many of their compounds, so one that has been made can seem unstable, most of all where that element is among its competing phases."], "caution": "Some of these results are doubtful; see the notes after them.", "structure": {"cell": {"a": 7.72}, "sites": [["Zr", "2a", 0, 0, 0], ["Fe", "8c", 0.25, 0.25, 0.25], ["P", "24g", 0, 0.1485, 0.3479]], "relaxed_in": "r²SCAN", "starting_structure": "a calculated one from the Alexandria database"}, "values": {"unscreened_plasma_energy_of_free_electrons_eV": null, "lowest_plasmon_eV": null, "interband_onset_eV": 0.7, "reflectance_percent": {"450 nm": 46, "550 nm": 46, "633 nm": 46, "650 nm": 46}, "permittivity_at_633_nm": {"ε1": 16, "ε2": 16}, "interband_ε2": {"0.5 eV": 0.39, "0.75 eV": 3.1, "1 eV": 28, "1.25 eV": 22, "1.5 eV": 14, "2 eV": 16, "3 eV": 16, "5 eV": 20}, "colour_CIELAB": {"L*": 73, "a*": 0, "b*": -1, "C*": 1}, "sunlight_absorbed_by_an_opaque_piece_percent": 52, "daylight_through_a_10_nm_film_percent": 25, "absorption_of_a_small_sphere_in_water_um2_per_um3": {"400 to 700 nm": 6.8, "700 to 1350 nm": 3.0}, "mean_interband_ε2_from_800_to_2500_nm": 15}, "ground_state": {"method": "r²SCAN", "program": "dft", "energy_above_hull_meV_per_atom": 68, "magnetic_order": "none"}, "notes_on_the_results": {"notes": ["In this method it is a semimetal, whose few free carriers depend on how the Fermi level is smeared. Their plasma energy comes out about 0.9 eV, which is too rough to count as a value, and the plasmon gets none either.", "Up to 8 eV, the mean ε₂ of the transitions between bands has local peaks of 26 at 1.0 eV and 25 at 4.3 eV. It first reaches 1 at 0.70 eV.", "The absorption of a small sphere of it in water has no strong, clear peak between 0.5 and 5 eV, but rises to 27 μm² per μm³ by 5 eV. The sphere's plasmon needs ε₁ near −3.5 and a small ε₂."]}, "run_times": {"this_property": ["r²SCAN single point with independent-particle optics (17 atoms, 256 k-points, 165 bands, k·p interpolation between the k-points): 2.2 min on 4 vCPUs (Intel Xeon)."]}}